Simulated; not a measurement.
{"formula": "FeSb3(PO4)4", "space_group": "Pm", "property": "electric field gradients and quadrupole couplings", "method": {"name": "r²SCAN+U (U = 2.5 eV on Fe)", "program": "dft", "known_error": "In our tests on 74 crystals, none a known magnet or with a U, 83 quadrupole couplings lay typically 10% from the measured ones, but small ones can be far off, and in four salts with nearly degenerate d orbitals Fe's Mössbauer splittings were mostly 1.6 to 3 times too large."}, "notes": ["The gradients are for atoms at rest. Vzz is the tensor's principal value of largest size. A coupling is the size of eQVzz/h, for the isotope's tabulated quadrupole moment Q (Stone, IAEA, INDC(NDS)-0833, 2021). A site's number counts its element's sites in the structure's order.", "Spin–orbit coupling is left out, which can move the gradients at and beside Sb. In our tests it moved some heavy elements' by next to nothing, and Bi's in Bi₂Se₃ by over half.", "The gradients are those of the magnetic state, whose order, uneven filling of the orbitals or slight distortion can give a site a gradient or an asymmetry that the structure's symmetry forbids. Where it makes a site's atoms differ, the largest is given. An NQR line leaves out the hyperfine field of that order, which would split it.", "The remaining notes are on the crystal's structure and ground state.", "In our tests on oxides, the gap in r²SCAN with a U missed measured ones by 0.5 eV on average, and was about as often too wide as too narrow.", "r²SCAN+U can choose the wrong magnetic order, or give one to a crystal that really has none."], "caution": "The crystal's structure or ground state is in some doubt; see the notes after the results.", "values": {"sites": {"Fe": {"Vzz_1e21_V_per_m2": -10.3, "asymmetry": 0.74}, "Sb1": {"Vzz_1e21_V_per_m2": -34.4, "asymmetry": 0.17, "Vzz_axis": "at 34° to its shortest bond (to O)", "isotope": "121Sb", "quadrupole_coupling_size_MHz": 451, "highest_NQR_line_MHz": 135}, "Sb2": {"Vzz_1e21_V_per_m2": -31.4, "asymmetry": 0.19, "Vzz_axis": "at 33° to its shortest bond (to O)", "isotope": "121Sb", "quadrupole_coupling_size_MHz": 412, "highest_NQR_line_MHz": 123}, "Sb3": {"Vzz_1e21_V_per_m2": 17.0, "asymmetry": 0.34, "Vzz_axis": "at 85° to its shortest bond (to O)", "isotope": "121Sb", "quadrupole_coupling_size_MHz": 224, "highest_NQR_line_MHz": 65.7}, "P1": {"Vzz_1e21_V_per_m2": -1.27, "asymmetry": 0.74}, "P2": {"Vzz_1e21_V_per_m2": 2.73, "asymmetry": 0.43}, "P3": {"Vzz_1e21_V_per_m2": 2.45, "asymmetry": 0.65}, "P4": {"Vzz_1e21_V_per_m2": -2.82, "asymmetry": 0.77}, "O1": {"Vzz_1e21_V_per_m2": 12.4, "asymmetry": 0.44, "isotope": "17O", "quadrupole_coupling_size_MHz": 7.69, "highest_NQR_line_MHz": 2.23}, "O2": {"Vzz_1e21_V_per_m2": 9.48, "asymmetry": 0.23, "isotope": "17O", "quadrupole_coupling_size_MHz": 5.87, "highest_NQR_line_MHz": 1.74}, "O3": {"Vzz_1e21_V_per_m2": 11.0, "asymmetry": 0.46, "isotope": "17O", "quadrupole_coupling_size_MHz": 6.81, "highest_NQR_line_MHz": 1.97}, "O4": {"Vzz_1e21_V_per_m2": 10.2, "asymmetry": 0.15, "isotope": "17O", "quadrupole_coupling_size_MHz": 6.34, "highest_NQR_line_MHz": 1.89}, "O5": {"Vzz_1e21_V_per_m2": 10.1, "asymmetry": 0.48, "isotope": "17O", "quadrupole_coupling_size_MHz": 6.24, "highest_NQR_line_MHz": 1.8}, "O6": {"Vzz_1e21_V_per_m2": 11.0, "asymmetry": 0.36, "isotope": "17O", "quadrupole_coupling_size_MHz": 6.78, "highest_NQR_line_MHz": 1.99}, "O7": {"Vzz_1e21_V_per_m2": 7.95, "asymmetry": 0.1, "isotope": "17O", "quadrupole_coupling_size_MHz": 4.92, "highest_NQR_line_MHz": 1.47}, "O8": {"Vzz_1e21_V_per_m2": 11.1, "asymmetry": 0.75, "isotope": "17O", "quadrupole_coupling_size_MHz": 6.89, "highest_NQR_line_MHz": 1.9}, "O9": {"Vzz_1e21_V_per_m2": 9.88, "asymmetry": 0.48, "isotope": "17O", "quadrupole_coupling_size_MHz": 6.12, "highest_NQR_line_MHz": 1.76}, "O10": {"Vzz_1e21_V_per_m2": -8.9, "asymmetry": 0.78, "isotope": "17O", "quadrupole_coupling_size_MHz": 5.51, "highest_NQR_line_MHz": 1.51}, "O11": {"Vzz_1e21_V_per_m2": 8.5, "asymmetry": 0.39, "isotope": "17O", "quadrupole_coupling_size_MHz": 5.26, "highest_NQR_line_MHz": 1.53}, "O12": {"Vzz_1e21_V_per_m2": -9.1, "asymmetry": 0.58, "isotope": "17O", "quadrupole_coupling_size_MHz": 5.63, "highest_NQR_line_MHz": 1.6}}}, "structure": {"cell": {"a": 4.98, "b": 6.547, "c": 9.931, "beta": 96.98}, "sites": [["Fe", "1a", 0.2175, 0, -0.016], ["Sb", "1a", 0.2869, 0, 0.4296], ["Sb", "1b", 0.7923, 0.5, 0.0955], ["Sb", "1b", 0.8832, 0.5, 0.5804], ["P", "1a", 0.8098, 0, 0.1634], ["P", "1a", 0.8918, 0, 0.6725], ["P", "1b", 0.2288, 0.5, 0.885], ["P", "1b", 0.2853, 0.5, 0.3599], ["O", "1a", 0.1636, 0, 0.6091], ["O", "1a", 0.5024, 0, 0.1404], ["O", "1a", 0.9006, 0, 0.3168], ["O", "1a", 0.9753, 0, 0.8258], ["O", "1b", 0.2202, 0.5, 0.7293], ["O", "1b", 0.1708, 0.5, 0.2103], ["O", "1b", 0.5893, 0.5, 0.3687], ["O", "1b", 0.9269, 0.5, 0.9149], ["O", "2c", 0.3673, 0.3041, 0.9456], ["O", "2c", 0.1703, 0.3198, 0.4392], ["O", "2c", 0.7274, 0.1895, 0.626], ["O", "2c", 0.9382, 0.1785, 0.0911]], "relaxed_in": "r²SCAN+U (U = 2.5 eV on Fe)", "starting_structure": "a calculated one from the Materials Project"}, "ground_state": {"method": "r²SCAN+U", "program": "dft", "energy_above_hull_meV_per_atom": 73, "magnetic_order": "antiferromagnetic"}, "notes_on_the_results": {"notes": ["By Löwdin's projections, Sb1's p orbital along the axis of Vzz holds 0.73 electrons, and the two across it 0.47 each on average; Sb2's p orbital along the axis of Vzz holds 0.69 electrons, and the two across it 0.48 each on average; Sb3's p orbital along the axis of Vzz holds 0.42 electrons, and the two across it 0.52 each on average. These counts move charge from anions to cations, so they compare only between sites with like neighbours, and to about 0.03 electron. In our tests such counts followed large changes of a gradient, but not always those of about 10%.", "The remaining notes are on the crystal's structure and ground state.", "The crystal's relaxation moved far from the starting structure."]}, "run_times": {"this_property": ["r²SCAN+U single point with electric field gradients (48 atoms, 60 k-points, spin-polarised): 78 s on 16 vCPUs (AMD EPYC).", "r²SCAN+U single point (48 atoms, 60 k-points, spin-polarised): 1.9 min on 16 vCPUs (AMD EPYC).", "Together these used 52 vCPU-minutes."]}}